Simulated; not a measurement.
{"formula": "WCo5Pt6", "space_group": "Cmmm", "property": "relaxed structure and formation energy", "method": {"name": "r²SCAN", "program": "our DFT code", "known_error": "On magnetic metals in our tests, it missed measured formation enthalpies by 0.08 eV per atom and volumes by 2% on average. Its competing phases and elements may have used any of our builds. Put on one zero, their energies agreed within 0.13 meV per atom in nine of ten, but about one magnetic run in fifty ended in another state."}, "notes": ["A learned potential took the relaxation's first steps, and DFT finished it. No distortion of lower symmetry was looked for, except any that an order of spins or orbitals brings, so the crystal may be unstable against one.", "The values with spin–orbit coupling rest on a further run, with no atom moved and the spins started along c. All the others leave it out. In our tests on six compounds, our DFT code and VASP differed by 0.01 eV per atom on average in the coupling's effect on the formation energy.", "The hull is built from a list of measured and predicted phases of these elements, in the same method. Most of those were relaxed by a learned potential and then loosely by DFT, which in a few left the potential's cell as it was.", "In our tests the cohesive energies of 22 transition metals missed by 0.4 eV per atom on average, and a compound carries its elements' errors in proportion.", "The states at the Fermi level are averaged over about 0.1 eV.", "A label such as Co1 counts that element's sites, in the structure's order.", "The formation energy is relative to bcc W, ferromagnetic fcc Co (lower in r²SCAN than its usual form) and fcc Pt.", "Our list of phases has no other structure of this formula, so none was compared.", "r²SCAN puts the magnetic metals Cr, Fe and Co too low in energy beside many of their compounds, so one that has been made can seem unstable, most of all where that element is among its competing phases. In our tests, the formation energies of CoSb, Co₂P, Zr₂Co, HfCo₂, FeGe, FeSi and Cr₃Si lay about 0.1 to 0.2 eV per atom above measured ones, but those of Pt's alloys with Cr or Fe (CrPt₃, FePt, FePt₃ and Fe₃Pt) lay about as far below.", "r²SCAN can give a metal moments that are too large, or that the real one lacks, and can choose the wrong order."], "values": {"formation_energy_eV_per_atom": -0.16, "energy_above_hull_meV_per_atom": 27, "cohesive_energy_eV_per_atom": 5.63, "band_gap_eV": 0.0, "states_at_fermi_level_per_eV_per_atom": 0.52, "unenhanced_sommerfeld_coefficient_mJ_per_K2_per_mol_of_atoms": 1.22, "density_g_per_cm3": 16.66, "volume_Å3_per_atom": 13.7, "magnetic_order": "ferrimagnetic", "kind_of_order_is_decided_in_this_method": true, "net_moment_μB_per_formula_unit": 3.03, "formation_energy_with_spin_orbit_eV_per_atom": -0.149, "band_gap_with_spin_orbit_eV": 0.0, "states_at_fermi_level_with_spin_orbit_per_eV_per_atom": 0.52, "dimensions_of_bonding": 3, "is_polar": false, "nearest_neighbours_Å": {"Co–Pt": 2.65, "W–Co": 2.68}, "neighbours": {"W": "4 Co at 2.68 Å and 8 Pt at 2.68 Å [cuboctahedron]", "Co1": "8 Pt (4 at 2.65 and 4 at 2.70 Å) and 4 Co at 2.71 Å [cuboctahedron]", "Co2": "8 Pt (4 at 2.66, 2 at 2.67 and 2 at 2.69 Å), 2 W at 2.68 Å and 2 Co at 2.77 Å [cuboctahedron]", "Co3": "8 Pt (2 at 2.67 and 6 at 2.68 Å) and 4 Co at 2.71 Å [cuboctahedron]", "Pt1": "6 Co (2 at 2.65 and 4 at 2.67 Å), 2 W at 2.68 Å and 4 Pt at 2.72 Å [cuboctahedron]", "Pt2": "7 Co at 2.66 to 2.70 Å, 1 W at 2.68 Å and 4 Pt (2 at 2.69 and 2 at 2.72 Å) [cuboctahedron]"}, "shortest_distances_of_other_pairs_Å": {"W–W": 3.81}, "lowest_mixture_of_other_formulas": [{"formula": "Co3Pt", "space_group": "P6_3/mmc", "share_of_atoms": 0.4, "formation_energy_eV_per_atom": -0.117, "structure_is_from": "the Materials Project"}, {"formula": "CoPt2", "space_group": "I4/mmm", "share_of_atoms": 0.35, "formation_energy_eV_per_atom": -0.152, "structure_is_from": "Alexandria"}, {"formula": "WPt2", "space_group": "Immm", "share_of_atoms": 0.25, "formation_energy_eV_per_atom": -0.348, "structure_is_from": "the Materials Project"}], "energy_above_that_mixture_meV_per_atom": 27}, "structure": {"cell": {"a": 3.814, "b": 11.551, "c": 7.462}, "sites": [["W", "2a", 0, 0, 0], ["Co", "2d", 0, 0, 0.5], ["Co", "4i", 0, 0.337, 0], ["Co", "4j", 0, 0.3335, 0.5], ["Pt", "4l", 0, 0.5, 0.2528], ["Pt", "8n", 0, 0.1678, 0.2485]], "relaxed_in": "r²SCAN", "before_relaxation": {"source": "a calculated one from the Alexandria database", "space_group": "Cmmm", "cell": {"a": 3.824, "b": 11.472, "c": 7.566}, "sites": [["W", "2a", 0, 0, 0], ["Co", "2d", 0, 0, 0.5], ["Co", "4i", 0, 0.3384, 0], ["Co", "4j", 0, 0.3349, 0.5], ["Pt", "4l", 0, 0.5, 0.2526], ["Pt", "8n", 0, 0.168, 0.2514]]}}, "run_times": {"relaxation_and_ground_state": ["The learned potential PET-OMat, first guess at the structure, which DFT may not use (12 atoms): 9 s on 4 vCPUs (AMD EPYC).", "Our DFT code, r²SCAN single point (12 atoms, 48 k-points, spin-polarised): 55 s on 4 vCPUs (Intel Xeon).", "Our DFT code, r²SCAN single point (12 atoms, 288 k-points, spin-polarised, light settings): 61 s on 16 vCPUs (Intel Xeon).", "Our DFT code, r²SCAN relaxation, 4 runs (spin-polarised): from 50 s (12 atoms, 240 k-points, 6 steps) to 2.6 min (24 atoms, 144 k-points, 6 steps) on 16 vCPUs (Intel Xeon), summing to 5.4 min.", "Our DFT code, r²SCAN single point (12 atoms, 288 k-points, light settings): 35 s on 4 vCPUs (Intel Xeon).", "Our DFT code, r²SCAN single point, 31 runs (spin-polarised): from 11 s (12 atoms, 324 k-points, light settings) to 6.5 min (24 atoms, 162 k-points, light settings) on 16 vCPUs, summing to 49 min.", "Our DFT code, r²SCAN single point with band energies (12 atoms, 540 k-points, bands at 204 k-points, spin-polarised): 48 s on 16 vCPUs (Intel Xeon).", "Our DFT code, r²SCAN single point with density of states (12 atoms, 108 k-points, 864-point k-mesh for the density of states, spin-polarised): 33 s on 16 vCPUs (Intel Xeon).", "Our DFT code, r²SCAN+SOC single point with density of states (12 atoms, 108 k-points, 864-point k-mesh for the density of states): 1.8 min on 16 vCPUs (Intel Xeon).", "Together these used 16 vCPU-hours."]}}